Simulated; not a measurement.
{"formula": "LaCeGeCl2", "space_group": "P3m1", "property": "magnetic ground state among collinear orders", "method": {"name": "r²SCAN+rVV10", "program": "dft", "known_error": "On compounds of Ce, Yb and the actinides in our tests, it told rightly whether a magnet has a net moment or is an antiferromagnet in 29 of 41, and gave moments to 30 of 43 that have no magnetic order. Its competing phases and elements may have used any of our builds. Put on one zero, their energies agreed within 0.13 meV per atom in nine of ten, but about one magnetic run in fifty ended in another state."}, "notes": ["The moments are spins alone, and a site's is that within a sphere whose radius is about 0.4 of its atom's shortest bond.", "r²SCAN leaves the 4f electron of trivalent Ce at the Fermi level, which can make an insulator a metal. A partly filled 4f shell has several states in r²SCAN, and a calculation can end in one that is up to 0.1 eV per atom above the lowest.", "Beside the open 4f shell of trivalent Ce, Eu or Yb, the gap in r²SCAN+rVV10 usually opens at the 4f levels, and was 4 to 8 times too narrow in our tests on five oxides.", "The nearest spins form triangles, whose three spins can't all be opposed. So a non-collinear order, which this search leaves out, may be lower.", "The moment on Ce is the spin alone, without the orbital moment, which opposes the spin and is usually larger."], "caution": "Some of these results are doubtful; see the notes after them.", "values": {"magnetic_order": "antiferromagnetic", "kind_of_order_is_decided_in_this_method": true, "net_moment_μB_per_formula_unit": 0.0, "site_moments_μB": {"Ce": [1.03, -1.03]}, "list_of_orders": [{"order": "the ground state's order (spins opposed in 2/3 of the Ce–Ce pairs at 4.41 Å and all at 8.53 Å)", "energy_meV_per_magnetic_atom": -1.4}, {"order": "spins opposed in 2/3 of the Ce–Ce pairs at 4.41 Å and none at 8.53 Å", "energy_meV_per_magnetic_atom": -1.4}, {"order": "parallel spins", "energy_meV_per_magnetic_atom": 0}, {"order": "spins opposed in none of the Ce–Ce pairs at 4.41 Å and all at 8.53 Å", "energy_meV_per_magnetic_atom": 0.0}]}, "structure": {"cell": {"a": 4.413, "c": 8.53}, "sites": [["La", "1a", 0, 0, 0], ["Ce", "1b", "1/3", "2/3", 0.3966], ["Ge", "1c", "2/3", "1/3", 0.1998], ["Cl", "1a", 0, 0, 0.5624], ["Cl", "1b", "1/3", "2/3", 0.8266]], "relaxed_in": "r²SCAN+rVV10", "starting_structure": "a calculated one from the Open Quantum Materials Database"}, "ground_state": {"method": "r²SCAN+rVV10", "program": "dft", "energy_above_hull_meV_per_atom": 0}, "notes_on_the_results": {"notes": ["By their coarse meshes of k-points, the list's energies can be several meV off.", "The crystal's relaxation moved far from the starting structure.", "Spins are opposed in 2/3 of the Ce–Ce pairs at 4.41 Å. The spins form alternating (011) layers, 3.5 Å apart.", "This is the lowest state found from eight collinear starts. The list's distances and energies, per Ce, are from rougher runs with fewer k-points, on the structure relaxed from parallel spins. With the full k-points, and relaxed only where that promised a gain, this state lies 1.4 meV per Ce below parallel spins. Relaxing this order promised next to no gain, so its structure is the one to which the parallel start relaxed. The list leaves out the state without moments, which lies at +553."]}}